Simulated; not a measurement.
{"formula": "Ta2Fe3Sn", "space_group": "P6_3/mmc", "property": "plasma frequency and Fermi velocity", "method": {"name": "r²SCAN", "program": "The DFT code and BoltzTraP2 26.3.1", "known_error": "In our tests on 28 metals, its plasma frequencies missed the measured ones by 13% in the median and were mostly too high, most of all in the magnets Fe and FeSn, at 1.7 and 2.6 times the measured."}, "notes": ["BoltzTraP2 interpolated the bands from 630 irreducible k-points. The sums over the Fermi surface are at 300 K, without spin–orbit coupling. The plasma frequency is Drude's, unscreened. All electrons are taken to have one mean free path λ, which isn't calculated. Correlations that make electrons heavier are left out.", "These are the figures of the magnetic order that is given, and can change much with that order.", "The remaining notes are on the crystal's structure and ground state.", "r²SCAN puts the magnetic metals Cr, Fe and Co too low in energy beside many of their compounds, so one that has been made can seem unstable, most of all where that element is among its competing phases. r²SCAN puts grey tin, the reference for Sn, about 0.1 eV per atom too far below white tin, the metal (against the real difference in Mehl et al., arXiv:2010.07168). So a metal's formation energy can be about 0.1 eV too high for each Sn atom, as our fit to measured intermetallics also finds, with a wide scatter. That changes its energy above the hull only where elemental Sn is a competing phase.", "r²SCAN can give a metal moments that are too large, or that the real one lacks, and can choose the wrong order."], "values": {"plasma_frequency_eV": 1.73, "rms_fermi_velocity_1e5_m_per_s": 1.6, "resistivity_times_mean_free_path_1e-16_ohm_m2": 29.0, "lowest_plasma_frequency_eV": 1.65, "highest_plasma_frequency_eV": 1.87, "resistivity_times_mean_free_path_along_best_axis_1e-16_ohm_m2": 24.3, "resistivity_times_mean_free_path_along_worst_axis_1e-16_ohm_m2": 32.1}, "structure": {"cell": {"a": 4.963, "c": 8.401}, "sites": [["Ta", "4f", "1/3", "2/3", 0.0675], ["Fe", "6h", 0.8237, 0.6474, 0.25], ["Sn", "2a", 0, 0, 0]], "relaxed_in": "r²SCAN", "starting_structure": "a guess, made by putting other elements into a structure that a learned potential had relaxed, and scaling its cell"}, "ground_state": {"method": "r²SCAN", "program": "dft", "energy_above_hull_meV_per_atom": 49, "magnetic_order": "antiferromagnetic"}, "notes_on_the_results": {"notes": ["The plasma frequency is 1.65 eV in the ab plane and 1.87 along c, with a root mean square of 1.73. On their own k-mesh, these sums have 0.67 states per eV and atom at the Fermi level.", "The resistivity times λ is 32.1 × 10⁻¹⁶ Ω m² in the ab plane and 24.3 along c, with a harmonic mean of 29.0."]}, "run_times": {"this_property": ["r²SCAN single point with band energies, 8 runs (12 atoms, 600 k-points, spin-polarised): from 24 s (bands at 56 k-points) to 1.9 min (bands at 320 k-points) on 16 vCPUs, summing to 7.5 min.", "BoltzTraP2, band interpolation and Boltzmann transport, 4 runs (12 atoms, 14 bands): from 5 s (56 irreducible k-points) to 7 s (630 irreducible k-points) on 4 vCPUs (AMD EPYC), summing to 25 s.", "Together these used 2.0 vCPU-hours."]}}